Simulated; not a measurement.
{"formula": "AgZn2Al", "space_group": "R-3m", "property": "Bader charges", "method": {"name": "r²SCAN, with Bader's analysis of the density", "program": "our DFT code", "known_error": "In our tests on over 100 crystals, our DFT code's and VASP's mean charges of an element differed by 0.01 e in the median, and by about 0.3 e at most, in perchlorates, where our DFT code's match a calculation with all the electrons."}, "notes": ["A Bader charge is not an oxidation state: in a salt it's usually smaller, and in an alloy it also counts how the atoms share the space.", "Our own script averages the atoms' charges, and gives any maximum of the density on a bond between two like atoms of a non-metal or metalloid to those atoms.", "Electrons between the atoms, as in an electride, count as an atom's unless the density has a maximum there."], "values": {"mean_charges_e": {"Ag": -0.19, "Zn": -0.2, "Al": 0.6}, "mean_basin_volumes_Å3": {"Ag": 17.2, "Zn": 15.8, "Al": 13.3}}, "structure": {"cell": {"a": 2.874, "c": 25.985}, "sites": [["Ag", "3a", 0, 0, 0], ["Zn", "6c", 0, 0, 0.2492], ["Al", "3b", 0, 0, 0.5]], "relaxed_in": "r²SCAN", "starting_structure": "a calculated one from the Alexandria database"}, "ground_state": {"method": "r²SCAN", "program": "our DFT code", "energy_above_hull_meV_per_atom": 38, "magnetic_order": "none"}, "run_times": {"this_property": ["Our DFT code, r²SCAN single point with Bader charges (4 atoms, 3,456 k-points): 16 s on 4 vCPUs (AMD EPYC)."]}}